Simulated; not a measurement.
{"formula": "Sb2O3", "space_group": "P2_12_12_1", "property": "refractive index and optical absorption", "method": {"name": "r²SCAN by independent particles, moved to HSE06's gap, without excitons, local fields, phonons or spin–orbit coupling", "program": "dft", "known_error": "In our tests on 54 crystals with direct gaps over 1.2 eV, it missed the refractive index measured below the gap by 3% on average, while Abbe numbers were about a quarter too high, and absorption near the edge was often only half the measured."}, "notes": ["If p, d or f levels of Sb form a band edge, spin–orbit coupling mixes them, which can brighten a weak or forbidden transition, though not one that parity forbids, and can shrink the spread between polarisations.", "The onsets share the error of HSE06's gap. In our tests on 31 oxides and halides of Zn, Cd, Ga, In, Ge, Sn or Sb, HSE06's gap was nearly always narrower than the measured one, by 0.55 eV on average.", "The remaining notes are on the crystal's structure and ground state.", "The measured crystal that matches it was made under high pressure, and may be only metastable at normal pressure.", "A real form can lie above another if it is made at high pressure or temperature. DFT can also misrank two forms, as r²SCAN puts rutile above anatase, and hcp Co above bcc.", "The gap in r²SCAN is typically 20 to 30% too narrow, by our tests."], "values": {"refractive_index_at_long_wavelengths": 2.14, "electronic_permittivity": 4.58, "refractive_index_at_589_nm": 2.23, "refractive_index_at_589_nm_by_polarisation": {"along a": 2.24, "along b": 2.23, "along c": 2.21}, "birefringence_at_long_wavelengths": 0.029, "birefringence_at_589_nm": 0.038, "abbe_number": 18, "onset_of_direct_absorption_at_1_per_μm_eV": 3.89, "onset_above_band_gap_eV": 0.34, "onset_of_direct_absorption_at_10_per_μm_eV": 4.16, "direct_absorption_at_589_nm_per_μm": 0, "efficiency_of_an_ideal_solar_cell_0.5_μm_thick_by_direct_absorption_percent": 0.2}, "measured": ["Measured on Sb2O3 (cubic, Fd-3m): refractive index 2.087 (at 589 nm, 298 K).", "Measured on Sb2O3 (valentinite): refractive index 2.35 (at 589 nm, anisotropic crystal).", "Measured on Sb2O3 (senarmontite, Fd-3m): refractive index 2.08 (single crystal, at 589 nm).", "Measured on Sb2O3 (valentinite): refractive index 2.35 (at 589 nm, orthorhombic).", "Measured on Sb2O3 (phase not stated): refractive index 2.087 (at 589 nm, 3-coordinate polymorph).", "Measured on Sb2O3 (valentinite): refractive index 2.35 (biaxial crystal).", "Measured on Sb2O3 (phase not stated): refractive index 2.29 (at 589 nm, 6-coordinate polymorph).", "Measured on Sb2O3 (senarmontite): refractive index 2.087 (at 589 nm, natural mineral).", "Measured on Sb2O3 (cubic, Fd-3m): refractive index 2.09 (powder, at 589 nm, average index).", "Measured on Sb2O3 (valentinite, Pccn): size of the birefringence 0.17 (single crystal)."], "structure": {"cell": {"a": 7.612, "b": 7.719, "c": 11.809}, "sites": [["Sb", "4a", 0.0079, 0.0119, 0.243], ["Sb", "4a", 0.0377, 0.566, 0.7617], ["Sb", "4a", 0.2312, 0.2421, 0.0168], ["Sb", "4a", 0.222, 0.2904, 0.4851], ["O", "4a", 0.0146, 0.3598, 0.3922], ["O", "4a", 0.0654, 0.6848, 0.614], ["O", "4a", 0.0613, 0.2188, 0.1432], ["O", "4a", 0.1358, 0.7649, 0.8504], ["O", "4a", 0.1556, 0.4831, 0.9905], ["O", "4a", 0.2555, 0.4275, 0.7474]], "relaxed_in": "r²SCAN", "starting_structure": "a calculated one from the Materials Project"}, "ground_state": {"method": "r²SCAN", "program": "dft", "energy_above_hull_meV_per_atom": 33, "magnetic_order": "none"}, "notes_on_the_results": {"notes": ["Every transition is moved up by 0.61 eV, which makes the least direct gap 3.73 eV, as in HSE06. The band gap in HSE06 is 3.55 eV, and without phonons nothing is absorbed between the two.", "The transition across r²SCAN's least direct gap, at Γ, is weak: its Kane energy 2|p|²/m is 0.17 eV, as a mean over polarisations (0.00 along a, 0.50 along b and 0.00 along c). The first transition at that point whose mean Kane energy is 1 eV or more lies 0.74 eV higher.", "Some polarisation reaches 1 per μm at 3.84 eV, and at 4.01 eV all of them do, a spread of 0.17 eV. By axis, it is first reached at 3.88 eV along a, 3.84 eV along b and 4.01 eV along c.", "Up to 11 eV, the mean ε₂, smoothed by 0.1 eV, has a peak of 5.9 at 6.3 eV.", "The remaining notes are on the crystal's structure and ground state.", "The crystal lies 33 meV per atom above another structure of this formula, a measured one (COD 9007609) in space group Fd-3m, made of separate Sb₄O₆ molecules."]}, "run_times": {"this_property": ["HSE06 single point with band energies (40 atoms, 18 k-points, bands at 7 k-points): 62 s on 32 vCPUs (AMD EPYC).", "r²SCAN single point with independent-particle optics (40 atoms, 24 k-points, 12-point k-mesh for the optics, 330 bands, k·p interpolation between the k-points): 6.5 min on 4 vCPUs (Intel Xeon).", "r²SCAN single point with independent-particle optics (40 atoms, 24 k-points, 1 k-point for the optics, 68 empty bands): 67 s on 16 vCPUs (Intel Xeon).", "Together these used 77 vCPU-minutes."]}}